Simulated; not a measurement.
{"formula": "LuRh2", "space_group": "Fd-3m", "property": "surface energy and work function", "of": {"face": "(3 1 1)", "terminations": ["Rh, with Lu at 0.84 Å beneath it as cut", "Lu, with 3 Rh at 0.28 Å beneath it as cut"]}, "method": {"name": "r²SCAN on a slab", "program": "dft", "known_error": "In our r²SCAN tests, work functions were 0.2 eV too low on average and up to 0.7 (37 faces of 16 crystals), and five elements' mean surface energies within 21% of measurement; compounds' are untested."}, "notes": ["The surface stress is rough: in our test on one face of a metal, it went from 0.8 to 1.9 N/m with the mesh and the thickness.", "The cut breaks 32.9 Lu–Rh (3.07 Å), 15.4 Rh–Rh (2.62 Å) and 6.6 Lu–Lu (3.21 Å) bonds per nm², for the two new faces together.", "The slab's two sides differ, so its energy and stress are their means, and any pair of numbers is in the order of the terminations.", "The slab is bare and stoichiometric. A learned potential (PET-OMat) chose its cut and starting positions, from which r²SCAN relaxed it, with its middle held. A reconstruction may have been missed, and no other thickness was tried."], "values": {"mean_surface_energy_J_per_m2": 2.01, "work_function_eV": [4.07, 3.88], "mean_tensile_surface_stress_averaged_over_directions_N_per_m": 2.4, "outer_atoms_move_out_from_slab_middle_A": [{"Rh": -0.21}, {"Lu": -0.12}]}, "structure": {"origin_choice": 2, "cell": {"a": 7.415}, "sites": [["Lu", "8a", 0.125, 0.125, 0.125], ["Rh", "16d", 0.5, 0.5, 0.5]], "relaxed_in": "r²SCAN", "starting_structure": "a measured one from the Crystallography Open Database", "slab": {"atoms": 30, "thickness_A": 11.2, "surface_cell": {"a": 5.24, "b": 9.08, "gamma": 106.8}}}, "ground_state": {"method": "r²SCAN", "program": "dft", "energy_above_hull_meV_per_atom": 0, "magnetic_order": "none"}, "notes_on_the_results": {"notes": ["Another cut of this face gives 2.0 J/m²."]}, "run_times": {"this_property": ["The learned potential PET-OMat, first guess at the structure, which DFT may not use (6 atoms): 8 s on 4 vCPUs (AMD EPYC).", "The learned potential PET-OMat, screening and relaxations of candidate slabs, 3 runs (at most 112 atoms): from 37 s (1 face) to 2.6 min (7 faces) on 16 vCPUs, summing to 4.2 min.", "r²SCAN relaxation in a fixed cell, 8 runs (cell with vacuum): from 21 s (24 atoms, 49 k-points, 4 steps) to 3.0 min (60 atoms, 21 k-points, 6 steps) on 16 vCPUs, summing to 11 min.", "r²SCAN single point, 12 runs: from 27 s (12 atoms, 1,152 k-points) to 2.6 min (48 atoms, 66 k-points, cell with vacuum) on 16 vCPUs, summing to 17 min.", "r²SCAN single point, 3 runs (6 atoms): from 64 s (1,936 k-points) to 1.8 min (1,914 k-points) on 4 vCPUs (Intel Xeon), summing to 4.1 min.", "Together these used 8.8 vCPU-hours.", "These runs were for 8 cuts of its faces together."]}}